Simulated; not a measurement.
{"formula": "PbIn2NpCl8", "space_group": "P2/m", "property": "magnetic ground state among collinear orders", "method": {"name": "r²SCAN+rVV10", "program": "dft", "known_error": "On compounds of Ce, Yb and the actinides in our tests, it told rightly whether a magnet has a net moment or is an antiferromagnet in 29 of 41, and gave moments to 30 of 43 that have no magnetic order."}, "notes": ["The moments are spins alone, and a site's is that within a sphere whose radius is about 0.4 of its atom's shortest bond.", "A label such as Cl2 counts that element's sites, in the structure's order.", "The values with spin–orbit coupling rest on a further run, with no atom moved and the spins started along c. All the others leave it out. A small change in an actinide's spin doesn't show that the coupling matters little.", "A partly filled 5f shell has several states in r²SCAN, and a calculation can end in one that is up to 0.1 eV per atom above the lowest, with another gap and another ranking of the magnetic orders.", "The moments on neptunium are the spins alone, without the orbital moment, which opposes the spin and is usually as large or larger. The real moments on neptunium, and their order, may be quite different, or they may vanish.", "r²SCAN puts the filled 5f levels of neptunium too high and the empty ones too low, so the real gap may be much wider than r²SCAN's, as it was by 1.5 to 2 eV in our tests of three dioxides."], "caution": "Some of these results are doubtful; see the notes after them.", "structure": {"cell": {"a": 7.516, "b": 8.726, "c": 5.836, "beta": 102.18}, "sites": [["Pb", "1a", 0, 0, 0], ["In", "2l", 0.5, 0.2441, 0.5], ["Np", "1b", 0, 0.5, 0], ["Cl", "2m", 0.2305, 0, 0.455], ["Cl", "2n", 0.1948, 0.5, 0.4167], ["Cl", "4o", 0.2196, 0.2736, 0.9293]], "relaxed_in": "r²SCAN+rVV10", "starting_structure": "a calculated one from the Alexandria database"}, "values": {"magnetic_order": "ferromagnetic", "kind_of_order_is_decided_in_this_method": false, "net_moment_μB_per_formula_unit": 3.0, "magnetisation_T": 0.093, "site_moments_μB": {"Np": 2.88, "Cl2": -0.03}, "with_spin_orbit": {"sizes_of_spin_moments_μB": {"Np": 2.73}, "net_spin_moment_μB_per_formula_unit": 2.88}, "without_it_on_the_same_k_points": {"sizes_of_spin_moments_μB": {"Np": 2.88}, "net_spin_moment_μB_per_formula_unit": 3.0}, "list_of_orders": [{"order": "spins opposed in none of the Np–Np pairs at 5.84 Å, none at 7.52 Å and all at 8.73 Å", "energy_meV_per_magnetic_atom": -190}, {"order": "spins opposed in none of the Np–Np pairs at 5.84 Å, all at 7.52 Å and all at 8.73 Å", "energy_meV_per_magnetic_atom": -0.6}, {"order": "spins opposed in none of the Np–Np pairs at 5.84 Å, all at 7.52 Å and none at 8.73 Å", "energy_meV_per_magnetic_atom": -0.6}, {"order": "spins opposed in all of the Np–Np pairs at 5.84 Å, all at 7.52 Å and all at 8.73 Å", "energy_meV_per_magnetic_atom": -0.1}, {"order": "parallel spins", "energy_meV_per_magnetic_atom": 0}]}, "ground_state": {"method": "r²SCAN+rVV10", "program": "dft", "energy_above_hull_meV_per_atom": 145}, "notes_on_the_results": {"notes": ["By their coarse meshes of k-points, the list's energies can be several meV off.", "The crystal's relaxation moved far from the starting structure.", "The magnetic order is undecided, since the lowest states are too close to rank with confidence. One of them has opposed spins and no net moment, and the values are for another.", "No state is clearly lower than this one, of those found from 13 collinear starts. The list's distances and energies, per Np, are from rougher runs with fewer k-points, on the structure relaxed from parallel spins. With the two compared states relaxed and with the full k-points, the best other state lies 0.1 meV per Np lower. That is so slight that parallel spins are shown by convention. The list leaves out further states, from +168 up.", "The rougher runs and the final ones disagree by far more than their k-points explain, so they probably reached different fillings of the orbitals. So the differences from parallel spins in the list aren't couplings of the spins, and the order is in doubt."]}}